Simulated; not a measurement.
{"formula": "Tb4N2Se3", "space_group": "C2/m", "property": "lattice thermal conductivity", "of": {"temperature_K": 300}, "method": {"name": "the phonons' Boltzmann equation with three-phonon, four-phonon and isotope scattering, and wave-like tunnelling between branches, on forces from r²SCAN", "program": "Our DFT code, phono3py 4.13 and FourPhonon 1.3, with our own scripts for the force constants", "known_error": "In our test of r²SCAN near 300 K on 44 crystals that are bonded in three dimensions, it lay typically 13% above single crystals' measured values and 50% above polycrystals', and one in ten was off by a factor of 2."}, "notes": ["The conductivity is a mean over directions, for the perfect lattice as it is at 0 K, whether or not that survives to this temperature.", "The force constants were fitted to the forces in 158 randomly displaced supercells, with Born charges found by perturbation theory in our DFT code with r²SCAN.", "The strongest bonds set the cubic forces' share, which says little of a loosely held atom.", "The carriers' medians are weighted by the heat that each mode carries, and that of the free path needn't be the product of the other two. These medians follow whichever modes still carry the heat, so more scattering can raise them.", "The carriers' speed along a direction is only its part that way, and the figures that name no direction are of the mean.", "Branches are counted from the lowest at each wavevector.", "The phonons' mesh has 1,050 wavevectors, and a listed mode's share of the heat is that of all its equivalent wavevectors together. The modes nearest Γ also stand for the longer waves that the mesh misses, so their shares, and those of the lowest frequencies, depend on the mesh.", "Tunnelling between branches is in the conductivity, and is left out of the shares of the heat and of the medians.", "The grains' walls are taken to scatter every phonon. The values by axis within one grain include tunnelling.", "The 4f levels of Tb, which scatter phonons and hold heat in a real crystal, are left out.", "An element's sites are numbered in the order in which the structure lists them.", "Wavevectors q are in the reciprocal axes of the conventional cell.", "Our tests of these vibrations against measurement had no crystal with a partly filled 4f shell in the core.", "The remaining notes are on the crystal's structure and ground state.", "Tb is calculated as trivalent, with its 4f electrons held in the core, so their moment and levels are left out. Its PAW file is pslibrary's, regenerated with an added f projector that was set by agreement with VASP.", "The gap in r²SCAN is typically 20 to 30% too narrow, by our tests."], "caution": "The crystal's structure or ground state is in some doubt; see the notes after the results.", "structure": {"cell": {"a": 13.35, "b": 3.936, "c": 10.29, "beta": 129.61}, "sites": [["Tb", "4i", 0.2433, 0, 0.3596], ["Tb", "4i", 0.4422, 0, 0.1516], ["N", "4i", 0.352, 0, 0.6378], ["Se", "2a", 0, 0, 0], ["Se", "4i", 0.166, 0, 0.7721]], "relaxed_in": "r²SCAN", "starting_structure": "a measured one from the Crystallography Open Database"}, "values": {"conductivity_W_per_m_K": 5.0, "conductivity_by_axis_W_per_m_K": {"a": 4.0, "b": 7.0, "c": 4.4}, "principal_conductivities_W_per_m_K": [3.4, 4.4, 7.0], "isotopically_pure_conductivity_W_per_m_K": 5.0, "conductivity_in_100_nm_grains_W_per_m_K": 3.3, "conductivity_by_axis_within_one_100_nm_grain_W_per_m_K": {"a": 2.4, "b": 4.9, "c": 2.7}, "frequency_below_which_heat_is_carried_in_100_nm_grains_cm-1": {"50%": 65, "90%": 187}, "percent_of_heat_by_the_lowest_three_branches_in_100_nm_grains": 53, "lattice_thermal_diffusivity_mm2_per_s": 3.1, "isochoric_heat_capacity_MJ_per_m3_K": 1.6, "heat_carriers": {"median_free_path_nm": 35, "median_speed_km_per_s": 2.1, "median_lifetime_ps": 16, "percent_of_heat_capacity_that_carries_half_the_heat": 1.9}, "heat_carriers_along_the_best_direction": {"median_speed_km_per_s": 1.6, "median_lifetime_ps": 14, "percent_of_heat_capacity_that_carries_half_the_heat": 1.7}, "heat_carriers_along_the_worst_direction": {"median_speed_km_per_s": 1.4, "median_lifetime_ps": 16, "percent_of_heat_capacity_that_carries_half_the_heat": 1.0}, "frequency_below_which_heat_is_carried_cm-1": {"50%": 50, "90%": 140}, "percent_of_heat_by_frequency_cm-1": {"0 to 50": 50, "50 to 100": 30, "100 to 150": 10, "150 to 200": 3, "200 to 250": 0, "250 to 300": 0, "300 to 350": 0, "350 to 400": 2, "over 400": 4}, "percent_of_heat_by_branch": {"1": 27, "2": 21, "3": 18, "4": 4, "5": 2, "6": 3, "7 to 27": 24}, "modes_that_carry_the_most_heat": [{"branch": 2, "at": "q = (1/5, 1/15, −1/7)", "equivalent_wavevectors": 4, "frequency_cm-1": 19, "speed_km_per_s": 2.4, "lifetime_ps": 220, "percent_of_heat": 3.1}, {"branch": 1, "at": "q = (1/5, 0, −1/7)", "equivalent_wavevectors": 2, "frequency_cm-1": 10, "speed_km_per_s": 2.2, "lifetime_ps": 360, "percent_of_heat": 2.4}, {"branch": 3, "at": "q = (1/5, 0, −1/7)", "equivalent_wavevectors": 2, "frequency_cm-1": 24, "speed_km_per_s": 4.4, "lifetime_ps": 77, "percent_of_heat": 1.9}, {"branch": 1, "at": "q = (1/5, 1/15, −1/7)", "equivalent_wavevectors": 4, "frequency_cm-1": 17, "speed_km_per_s": 2.2, "lifetime_ps": 150, "percent_of_heat": 1.8}, {"branch": 1, "at": "q = (0, 1/15, 0)", "equivalent_wavevectors": 2, "frequency_cm-1": 13, "speed_km_per_s": 2.3, "lifetime_ps": 220, "percent_of_heat": 1.8}, {"branch": 3, "at": "q = (0, 1/15, 0)", "equivalent_wavevectors": 2, "frequency_cm-1": 26, "speed_km_per_s": 4.6, "lifetime_ps": 54, "percent_of_heat": 1.7}, {"branch": 3, "at": "q = (0, 1/15, 1/7)", "equivalent_wavevectors": 4, "frequency_cm-1": 35, "speed_km_per_s": 4.2, "lifetime_ps": 28, "percent_of_heat": 1.2}, {"branch": 3, "at": "q = (1/5, 1/15, 0)", "equivalent_wavevectors": 4, "frequency_cm-1": 36, "speed_km_per_s": 4.2, "lifetime_ps": 27, "percent_of_heat": 1.2}], "heat_capacity_weighted_anharmonic_linewidth_percent_of_frequency": 0.9, "cubic_forces_at_classical_thermal_displacements_percent_of_harmonic": 15, "four_phonon_percent_of_heat_carrying_phonons_scattering": 12, "tunnelling_percent_of_conductivity": 2}, "ground_state": {"method": "r²SCAN", "program": "our DFT code", "energy_above_hull_meV_per_atom": 0, "magnetic_order_without_4f_moments": "none"}, "notes_on_the_results": {"notes": ["The direction of the lowest principal value lies 11° from the normal to b and c.", "The conductivity would be 18% higher without four-phonon scattering, and 2% lower in the relaxation-time approximation.", "Our own correction for the longest sound waves, which phono3py's mesh samples poorly, gives 9% of the conductivity.", "By the fitted force constants, the lowest optical mode at Γ is 69 cm⁻¹, with 79% of its kinetic energy on Se (77% on Se2) and 21% on Tb (15% on Tb1); and the lowest mode of the waves that double the cell, at q = (1, 0, 1/2), is 34 cm⁻¹, with 83% of its kinetic energy on Tb (49% on Tb1 and 35% on Tb2) and 13% on Se (11% on Se1). Under 40 cm⁻¹ the fit can be off by tens of cm⁻¹, and can hide a weak instability. A mode can be low because its atoms are heavy, so these shares needn't show which atom is held most loosely.", "A separate calculation of its harmonic spectrum, by frozen waves, found no imaginary mode at its own wavevectors.", "The remaining notes are on the crystal's structure and ground state.", "Learned potentials relaxed some other structures of this formula and put them higher, and DFT didn't calculate them, so one may still be lower."]}, "run_times": {"this_property": ["Drawing of randomly displaced supercells: 1 s on 4 vCPUs (AMD EPYC).", "Our DFT code, r²SCAN single point, 90 runs: from 11 s (45 atoms, 6 k-points) to 28 s (45 atoms, 12 k-points) on 16 vCPUs (AMD EPYC), summing to 25 min.", "Our DFT code, r²SCAN single point, 72 runs: from 14 s (27 atoms, 2×2×2 k-mesh) to 41 s (45 atoms, 5 k-points) on 4 vCPUs (AMD EPYC), summing to 31 min.", "Our DFT code, r²SCAN DFPT permittivity and Born charges with their ground state (9 atoms, 81 k-points, 160-point k-mesh for the field's response in a reduced basis, 576-point k-mesh for the sum of the electric susceptibility): 2.4 min on 16 vCPUs (AMD EPYC).", "phono3py and FourPhonon, phonon Boltzmann transport with three-phonon scattering and randomly sampled four-phonon processes, after a fit of force constants to given forces (9 atoms, 1,050 three-phonon q-points): 6.0 min on 16 vCPUs (Intel Xeon).", "Together these used 11 vCPU-hours."]}}